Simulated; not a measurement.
{"formula": "CaSO4", "space_group": "P6_222", "property": "Bader charges", "method": {"name": "r²SCAN, with Bader's analysis of the density", "program": "our DFT code", "known_error": "In our tests on over 100 crystals, our DFT code's and VASP's mean charges of an element differed by 0.01 e in the median, and by about 0.3 e at most, in perchlorates, where our DFT code's match a calculation with all the electrons."}, "notes": ["A Bader charge is not an oxidation state: in a salt it's usually smaller, and in an alloy it also counts how the atoms share the space.", "Our own script averages the atoms' charges, and gives any maximum of the density on a bond between two like atoms of a non-metal or metalloid to those atoms.", "The remaining notes are on the crystal's structure and ground state.", "A real form can lie above another if it is made at high pressure or temperature. DFT can also misrank two forms, as r²SCAN puts rutile above anatase, and hcp Co above bcc.", "The gap in r²SCAN is typically 20 to 30% too narrow, by our tests."], "values": {"mean_charges_e": {"Ca": 1.7, "S": 4.1, "O": -1.45}, "mean_basin_volumes_Å3": {"Ca": 12.0, "S": 3.4, "O": 15.9}}, "structure": {"cell": {"a": 6.987, "c": 6.28}, "sites": [["Ca", "3c", 0.5, 0, 0], ["S", "3d", 0.5, 0, 0.5], ["O", "12k", 0.1363, 0.4472, 0.3082]], "relaxed_in": "r²SCAN", "starting_structure": "a measured one from the Crystallography Open Database"}, "ground_state": {"method": "r²SCAN", "program": "our DFT code", "energy_above_hull_meV_per_atom": 13, "magnetic_order": "none"}, "notes_on_the_results": {"notes": ["The basins leave out 11% of the cell, where the density is under 0.001 electrons per bohr³.", "The remaining notes are on the crystal's structure and ground state.", "The crystal lies 13 meV per atom above another structure of this formula, a measured one (COD 9017811) in space group Cmcm."]}, "run_times": {"this_property": ["Our DFT code, r²SCAN single point with Bader charges (18 atoms, 162 k-points): 28 s on 4 vCPUs (AMD EPYC)."]}}